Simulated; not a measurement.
{"formula": "AgMg2AlSe4", "space_group": "I-42m", "property": "point defect", "of": {"defect": "Si on Al's site"}, "method": {"name": "r²SCAN+rVV10 supercell at one k-point, searched from several starting structures in PBEsol, corrected for its size, and set against HSE06's band edges", "program": "VASP 6.6.1, with our DFT code for the band edges and the permittivity, and pydefect 0.10.1 for the correction", "known_error": "Twenty donors' levels were 0.15 eV from measured ones on average, but the seven deeper than 0.1 eV were 0.4 off and the worst 1.4; formation energies were 0.5 eV off for Schottky and Frenkel pairs, nearly all in halides, and a like calculation of neutral oxygen vacancies was 0.8 eV off."}, "notes": ["Charges from +1 to −1 were calculated, in a supercell of 48 atoms whose images lie 11.0 Å apart. There, at one mean-value k-point, away from Γ, VASP relaxed eleven defect structures with PBEsol, and then, with r²SCAN+rVV10, the best at each charge that the defect held. A relaxation stops, often at its first step in the second functional, once it is predicted to gain under 4 meV more in the first or 8 meV in the second, and that gain is counted. One that runs out of steps may have up to 50 meV left. The size correction (after Kumagai and Oba) uses a static permittivity of 7.2 to 7.4 by axis.", "The remaining notes are on the crystal's structure and ground state.", "r²SCAN+rVV10 puts Cu's and Ag's filled d levels too high, so such a compound's gap is typically 0.6 to 1.1 eV too narrow, and can close."], "caution": "Some of these results are doubtful; see the notes after them.", "values": {"host_band_gap_eV": 2.91, "stable_charges": null, "transition_levels": [{"charges": "+1/0", "above_valence_band_eV": null, "below_conduction_band_eV": null}, {"charges": "0/-1", "above_valence_band_eV": null, "below_conduction_band_eV": null}], "formation_energy_with_fermi_level_at_valence_band_top_eV": {"+1": -0.68, "0": null, "-1": 4.35}, "formation_energy_with_fermi_level_in_mid_gap_eV": null, "growth_for_these_energies": {"favours_the_defect": "most", "chemical_potentials_from_elements_at_0_K_eV": {"Si": -0.53, "Al": -1.68}, "in_equilibrium_with": ["the phases into which the crystal would decompose, in its place", "elemental Ag", "solid MgSe from the Materials Project", "solid AgAlSe₂ from the Materials Project", "solid Mg₂SiSe₄ from the Materials Project"]}, "unpaired_electrons": {"+1": 0, "0": 1, "-1": 0}}, "structure": {"cell": {"a": 5.972, "c": 11.287}, "sites": [["Ag", "2a", 0, 0, 0], ["Mg", "4d", 0, 0.5, 0.25], ["Al", "2b", 0, 0, 0.5], ["Se", "8i", 0.2305, 0.2305, 0.3775]], "relaxed_in": "r²SCAN+rVV10", "starting_structure": "a calculated one from the Alexandria database"}, "ground_state": {"method": "r²SCAN+rVV10", "program": "our DFT code", "energy_above_hull_meV_per_atom": 10, "magnetic_order": "none"}, "notes_on_the_results": {"notes": ["Aligned by the mean electrostatic potential, HSE06's valence-band top lies 0.43 eV below r²SCAN+rVV10's, and its conduction-band bottom 0.12 eV above r²SCAN+rVV10's, whose gap is 2.35 eV with the supercell's settings. Unless it is said below, a deep level stays put while those edges move, so its depth changes by that edge's shift.", "The charges' crossing (+1/−1) lies 2.52 eV above the valence-band top.", "At a charge of +1, it has 4 Se at 2.30 Å, where Al had 4 Se at 2.39 Å. At a charge of −1, it has 3 Se at 2.41 Å, where Al had 4 Se at 2.39 Å (of which 1 Se is now 3.84 Å away), and lies 1.6 Å off the site. At a charge of 0 the defect has the localised electron. 28% of its orbital is on one Si, with 53% in all on four Se nearby. The Si's 4 bonds to Se, of 2.30 Å, lengthen by between 0.11 and 0.17 Å.", "These energies put the crystal 10 meV per atom above its competing phases of other formulas, which is within the functional's error, so it is taken as level with them, which narrows the chemical potentials' range or fixes them.", "The following capture's numbers are only for information, and aren't settled, since the energy of one of its two charges isn't. At a charge of 0 the defect can capture a hole from the valence-band top, which frees 2.28 eV. The atoms then move, by 3.6 amu^½ Å in mass-weighted distance, and give 0.63 eV to phonons, so the emission peaks at 1.65 eV. Of that relaxation, 0.10 eV is the correction for the cell's size, mostly for the ions' polarisation beyond it. The motion and its forces are only those within the cell. By the forces that set off that motion, the phonons' mean energy is 25 meV, and so the Huang–Rhys factor is 26. That makes the band 0.29 eV wide at half its height in the cold, and 0.44 eV at 300 K. The two states' parabolas cross 1.1 eV up, which is the classical barrier to capture without light. Any error in HSE06's gap passes into these energies.", "At a charge of 0 the electron is loosely trapped. In our tests such ones came out up to 1.1 eV deeper than in HSE06, so that charge's energy and levels aren't settled. That charge may be the lowest in mid-gap, so the energy there isn't settled.", "These numbers aren't settled, and are only for information. The charges that came out stable are +1, 0 and −1. With the Fermi level at the valence-band top, the formation energy came out at 1.59 eV at a charge of 0. A localised carrier's energy is from an orbital of the distorted cell without it, and moves with its band edge from r²SCAN to HSE06. Counted from the valence-band top, the runs put the level (+1/0) at 2.27 eV and the level (0/−1) at 2.75 eV. In mid-gap the formation energy came out at 0.77 eV.", "With the Fermi level less than 0.68 eV above the valence-band top its energy is below zero, so it would form until it had pushed the Fermi level back.", "Only the nearest neighbours are listed, so longer bonds may be left out. HSE06 often makes so wide a gap too narrow, by a few tenths of an eV or, in the widest, by over 2 eV, so levels may lie further from one edge or both than is given, and one just inside the true gap may be missed. The edges' error also passes into the formation energies of charged states, and of those with a shallow or localised carrier."]}, "run_times": {"this_property": ["Our DFT code, r²SCAN single point, 2 runs (8 atoms): 6 s (75 k-points) and 15 s (200 k-points) on 4 vCPUs (Intel Xeon).", "Our DFT code, r²SCAN single point with band energies, 3 runs (8 atoms): from 6 s (75 k-points, bands at 10 k-points) to 13 s (75 k-points, bands at 50 k-points) on 4 vCPUs (Intel Xeon), summing to 28 s.", "Our DFT code, HSE06 single point with band energies (8 atoms, 75 k-points, bands at 1 k-point): 47 s on 16 vCPUs (AMD EPYC).", "Our DFT code, r²SCAN DFPT Γ-point phonons, permittivity and Born charges with their ground state (8 atoms, 75 k-points, further k-points of its own for the field's response): 67 s on 4 vCPUs (Intel Xeon 6975P-C).", "pydefect, finite-size charge corrections, 14 runs: 2 to 3 s each on 4 vCPUs (AMD EPYC), summing to 37 s.", "Its runs, timed or not, include those on the perfect crystal, and any on an element, but not those behind its hull of competing phases."]}}